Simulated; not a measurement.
{"fragment": "AlH(N(CH3)2)2", "formula": "AlC4H13N2", "face": "RhAl(110)", "about": "Part of a network of reactions for the thermal atomic layer deposition of RhAl on itself. The slab was cut from the crystal at rev-vdW-DF2's lattice (a = 2.990 Å), and is 6.4 Å thick, with its lowest 50% of atoms held and Al and Rh outermost. In rev-vdW-DF2 it had the lowest surface energy of 8 endings of 5 low-index faces that aren't polar, each in its smallest cell, at chemical potentials midway between those of the film's equilibria with its two neighbouring solids. In rev-vdW-DF2's tests of this slab with Cl, CO and an adatom, a finer k-mesh than the energies' moved an energy of adsorption by up to 0.04 eV (2.3%), a wider cell (where the site was the same) by 0.009 eV (0.5%), and more held layers by 0.06 eV (3.7%), where the percentages are of those energies' mean size.", "method": "Plane-wave PAW DFT. rev-vdW-DF2 made the structures and vibrations, from starts that learned potentials proposed, and r²SCAN+rVV10, optB88-vdW and RPBE are single points on those structures. optB88-vdW is close kin to rev-vdW-DF2, so their agreement shows little, and RPBE has no dispersion, so it binds large fragments too weakly. A star marks what is adsorbed. Each fragment is alone in its cell on a clean face, where a film that grows is crowded and rough. Energies are electronic, with no zero-point energy unless they say so. The slab is Al32Rh32, with its lowest 32 atoms held, in a cell of 1.01 nm² by 25 Å, with a dipole correction. Its k-mesh is 2×2 shifted for structures and 3×3 for energies, which are extrapolated from a Gaussian smearing of 0.2 eV. Each energy had a search for lower electronic states. rev-vdW-DF2's also tested for a magnet, and the other methods have spin only where it found one. Free molecules and solids were relaxed in rev-vdW-DF2 too, in cells and meshes of their own, and each method has one cutoff for them and the slab. Atoms count as bonded within 1.22 times the sum of their covalent radii plus 0.1 Å, and hollows of different stacking aren't told apart. Wavenumbers are with the slab held still, so by the reduced mass the stretch of a bond to one of its atoms is too low, by up to about half where that atom is much the lighter.", "search": "The learned potential PET-MAD relaxed 112 starts, which were made by docking it at random sites. It then tried 96 changes to the lowest. Another learned potential relaxed 144 more starts. DFT relaxed 5 of the proposed structures.", "known_errors": ["Against 9 binding energies of H, O and small molecules on Ru, Rh and Ir, derived from measurements, the mean absolute error was 0.33 eV (29% of the mean size) in rev-vdW-DF2, 0.49 (43%) in r²SCAN+rVV10, 0.33 (29%) in optB88-vdW and 0.29 (25%) in RPBE. In rev-vdW-DF2, all of them were too strong. RPBE's error is mostly that of NH₃ and two alkanes, which it binds too weakly or not at all. In rev-vdW-DF2, 7 differences between them of over 0.2 eV (0.61 on average) were 25% off, and 100% had the right sign. So rev-vdW-DF2 missed our pass mark (0.2 eV and 25%, with differences under 50% off and 85% right in sign). Trends between faces are barely tested. No measured case had a halogen, a precursor or a large ligand, or was on Mo or a compound.", "In all 26 whole reactions that were checked against tabulated enthalpies (of metal halides, carbonyls and RuO₄), all four methods put the way from the gaseous precursor to the film too far uphill, by a mean 1.6 to 1.9 eV a molecule (47% to 57% of the mean size). Their spread doesn't show this error, and how it's shared among the steps is unknown.", "A random 75 early fragments were searched again, about three times as hard and from another seed. In rev-vdW-DF2 that found a state over 0.1 eV lower (3% of a mean formation energy) in 6 of them, by at most 0.8 eV. The larger ones among them had had about 50 to 65 starts on PET-MAD, where later ones have 112."], "first_starts_that_became_something_else_on_PET-MAD": {"Al(N(CH3)2)2* + H*": 9}, "adsorption_energy_eV": {"reaction": "AlH(N(CH3)2)2(g) → AlH(N(CH3)2)2*", "rev-vdW-DF2": -3.35, "r²SCAN+rVV10": -3.7, "optB88-vdW": -3.35, "RPBE": -1.87, "range": "1.83 eV, 60% of their mean size (0.35 eV without RPBE)", "signs": "agree"}, "formation_energy_eV": {"reaction": "Al(solid) + 4 CH4(g) + 2 NH3(g) → AlH(N(CH3)2)2* + 4.5 H2(g)", "rev-vdW-DF2": 0.3, "r²SCAN+rVV10": 0.53, "optB88-vdW": 0.03, "RPBE": 2.69, "range": "2.66 eV, 300% of their mean size (0.50 eV without RPBE)", "signs": "too near zero to tell"}, "desorption": {"about": "Whole, by detailed balance with an ideal gas, assuming that every collision sticks with no barrier, on 15 sites a nm². It may react sooner. The adsorbate's atoms vibrate harmonically on a rigid slab, with imaginary modes and those under 50 cm⁻¹ raised to that, which understates the entropy of what is loosely bound.", "°C": [200, 300, 400], "rev-vdW-DF2_zero_point_change_on_adsorbing_eV": 0.05, "free_energy_of_adsorption_at_10_Pa_eV": {"rev-vdW-DF2": [-1.81, -1.5, -1.19], "r²SCAN+rVV10": [-2.15, -1.84, -1.54], "optB88-vdW": [-1.8, -1.49, -1.18], "RPBE": [-0.32, -0.01, 0.29]}, "log10_rate_constant_per_s": {"rev-vdW-DF2": [-15.4, -9.3, -5.1], "r²SCAN+rVV10": [-19.1, -12.4, -7.7], "optB88-vdW": [-15.3, -9.3, -5.1], "RPBE": [0.4, 3.7, 6.0], "range": [19.5, 16.1, 13.7], "range_without_RPBE": [3.8, 3.1, 2.6]}}, "in_rev-vdW-DF2": {"bonded": "Al to 2 Al and 2 Rh; N to 1 Al (×2); H to 1 Rh", "bonds_to_the_slab_Å": {"Al1–Rh(s)": [2.45, 2.5], "Al1–Al(s)": [2.69, 2.69], "N6–Al(s)": [2.2], "N15–Al(s)": [2.2], "H20–Rh(s)": [1.66]}, "own_bonds_Å": {"Al1–N6": 1.91, "C2–N6": 1.48, "N6–C7": 1.48, "Al1–N15": 1.91, "C11–N15": 1.48, "N15–C16": 1.48, "Al1–H20": 1.94}, "bader_charge_e": 0.1, "bader_charges_e": {"Al1": 2.19, "C2": 0.3, "N6": -1.48, "C7": 0.3, "C11": 0.3, "N15": -1.48, "C16": 0.3}, "work_function_eV": {"clean": 5.05, "with_it": 3.8}, "d_band_centre_of_the_bonded_atoms_when_clean_eV": -1.61, "largest_move_of_a_slab_atom_Å": 0.37, "wavenumbers_cm-1": "83 87 98 119 123 149 176 199 205 233 244 247 262 267 311 335 379 402 404 468 510 587 754 902 903 1021 1021 1077 1078 1099 1100 1133 1133 1209 1212 1380 1381 1406 1408 1420 1421 1433 1435 1437 1440 1448 1450 1715 2887 2889 2892 2895 2941 2942 2945 2946 2982 2982 3004 3004", "structure_Å": "Al1 0.00 0.00 1.84; C2 -2.57 0.35 3.16; H3 -3.51 0.93 3.06; H4 -2.36 0.21 4.24; H5 -2.74 -0.64 2.71; N6 -1.45 1.04 2.50; C7 -1.21 2.32 3.20; H8 -1.01 2.15 4.27; H9 -2.09 2.98 3.11; H10 -0.35 2.84 2.76; C11 1.18 -2.31 3.16; H12 0.98 -2.16 4.24; H13 2.04 -3.00 3.06; H14 0.30 -2.79 2.71; N15 1.47 -1.03 2.50; C16 2.59 -0.37 3.20; H17 2.80 0.61 2.76; H18 2.36 -0.24 4.27; H19 3.50 -0.99 3.11; H20 1.11 1.56 1.53; Al(s) -1.81 1.32 0.35; Al(s) 1.84 -1.27 0.35; Rh(s) -0.81 -1.15 -0.17; Rh(s) 0.92 1.30 -0.09"}, "run_times": ["a search for a fragment's poses with the learned potential PET-MAD (84 atoms): 482 s on 16 vCPUs (AMD EPYC).", "relaxations with a learned potential, and not DFT (84 atoms): 26 s on one shared H100.", "rev-vdW-DF2 relaxation of a slab, 6 runs (64 to 84 atoms): 21 to 294 s each on 16 vCPUs (AMD EPYC, Intel Xeon).", "rev-vdW-DF2 single point on a slab, with a search for lower electronic states, 3 runs (64 to 84 atoms): 12 to 698 s each on 16 vCPUs (AMD EPYC, Intel Xeon).", "r²SCAN+rVV10 single point on a slab, with a search for lower electronic states, 2 runs (64 to 84 atoms): 72 to 101 s each on 16 vCPUs (AMD EPYC).", "optB88-vdW single point on a slab, with a search for lower electronic states, 2 runs (64 to 84 atoms): 21 to 50 s each on 16 vCPUs (AMD EPYC).", "RPBE single point on a slab, with a search for lower electronic states, 2 runs (64 to 84 atoms): 18 to 22 s each on 16 vCPUs (AMD EPYC).", "rev-vdW-DF2 force constants of an adsorbate by finite differences in the DFT code, 4 runs (84 atoms): 328 to 644 s each on 16 vCPUs (AMD EPYC, Intel Xeon)."]}